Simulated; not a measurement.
{"step": "NH3* + Cl* → NH2* + HCl*", "face": "tetragonal MoSi₂(110)", "about": "Part of a network of reactions for the thermal atomic layer deposition of MoSi2 on itself. The slab was cut from the crystal at rev-vdW-DF2's lattice (a = 3.215, c = 7.867 Å), and is 6.8 Å thick, with its lowest 50% of atoms held and Mo and Si outermost. In rev-vdW-DF2 its surface energy is 8% above that of the lowest face that was tried, (112), at chemical potentials midway between those of the film's equilibria with its two neighbouring solids. In rev-vdW-DF2's tests of this slab with Cl, CO and an adatom, a finer k-mesh than the energies' moved an energy of adsorption by up to 0.005 eV (0.2%), a wider cell (where the site was the same) by 0.007 eV (0.3%), and more held layers by 0.04 eV (2.1%), where the percentages are of those energies' mean size. The film is taken to be this form of the crystal, though it may grow in another, or be amorphous.", "method": "Plane-wave PAW DFT in our DFT code. rev-vdW-DF2 made the structures and vibrations, from starts that learned potentials proposed, and r²SCAN+rVV10, optB88-vdW and RPBE are single points on those structures. optB88-vdW is close kin to rev-vdW-DF2, so their agreement shows little, and RPBE has no dispersion, so it binds large fragments too weakly. A star marks what is adsorbed. Each fragment is alone in its cell on a clean face, where a film that grows is crowded and rough. Energies are electronic, with no zero-point energy unless they say so. The slab is Mo28Si56, with its lowest 42 atoms held, in a cell of 1.25 nm² by 22.5 Å, with a dipole correction. Its k-mesh is 2×2 shifted for structures and 3×3 for energies, which are extrapolated from a Gaussian smearing of 0.2 eV. Each energy had a search for lower electronic states. rev-vdW-DF2's also tested for a magnet, and the other methods have spin only where it found one. Wavenumbers are with the slab held still, so by the reduced mass the stretch of a bond to one of its atoms is too low, by up to about half where that atom is much the lighter. Reactants and products are each at their lowest found, and apart, from runs that aren't among those timed here. Atoms count as bonded within 1.22 times the sum of their covalent radii plus 0.1 Å, and hollows of different stacking aren't told apart.", "search": "The learned potential PET-MAD began 18 scans and 40 guesses with the bonds half made, and refined the lowest, which it also tried at 24 other places. Another learned potential climbed from 32 copies of the lowest tops. DFT tried 2 of the lowest paths, and a lower one may exist. Moves between sites and conformers are taken to be faster than the step. One calculator jumped between all these structures, which is the likely cause of any warning on its trajectory's energy.", "known_errors": ["Against 15 barriers of small molecules on Ru, Rh, Ir and NiAl, derived from measurements (three are those of functionals that match molecular beams, one of them RPBE), the mean absolute error was 0.41 eV (46% of the mean size) in rev-vdW-DF2, 0.50 (55%) in r²SCAN+rVV10, 0.35 (39%) in optB88-vdW and 0.16 (18%) in RPBE. On average rev-vdW-DF2 put the 7 from the gas 0.56 eV (77%) too low, the 5 splittings on the surface 0.29 eV (31%) too low and the 3 recombinations 0.28 eV (22%) too high. In rev-vdW-DF2, 29 differences between them of over 0.2 eV (0.87 on average) were 58% off, and 86% had the right sign. So rev-vdW-DF2 missed our pass mark (0.2 eV and 25%, with differences under 50% off and 85% right in sign). RPBE met it. Trends between faces are barely tested. No measured case had a halogen, a precursor or a large ligand, or was on Mo or a silicide.", "A random 162 steps were searched again on PET-MAD alone, about three times as hard and from another seed. In rev-vdW-DF2 its top was over 0.1 eV lower (about 14% of a typical barrier) in 24, and that much higher in 11. Only 10 of the lower ones were converged saddles that lead to the products, and those were at most 0.5 eV lower.", "As a test of the program alone, VASP made r²SCAN+rVV10 single points on the same structures for 1099 steps of smaller fragments without spin. Its barriers differed from our DFT code's by a mean 0.004 eV (0.6% of their mean size), and by at most 0.03."], "outcome": "The top is a saddle that was converged on DFT's forces, with a negative curvature along its mode. DFT relaxations from its two sides gave the structures before and after it. Those could stop at 0.05 eV/Å, so either may be a shelf and no true minimum.", "top_above_the_reactants_eV": {"rev-vdW-DF2": 1.53, "r²SCAN+rVV10": 1.55, "optB88-vdW": 1.58, "RPBE": 1.67, "range": "0.14 eV, 9% of their mean size (0.05 eV without RPBE)"}, "reaction_energy_eV": {"rev-vdW-DF2": 1.25, "r²SCAN+rVV10": 1.28, "optB88-vdW": 1.29, "RPBE": 1.37, "range": "0.12 eV, 9% of their mean size (0.04 eV without RPBE)", "signs": "agree"}, "rates": {"about": "By transition-state theory, at kT/h over the highest in free energy of the top and the two sides, with no tunnelling, diffusion or count of equivalent paths. Where two fragments meet, a constant is per site, and is to be multiplied by both coverages. The adsorbate's atoms vibrate harmonically on a rigid slab, with imaginary modes and those under 50 cm⁻¹ raised to that, which understates the entropy of what is loosely bound.", "°C": [200, 300, 400], "forward": {"rev-vdW-DF2_zero_point_change_to_the_top_eV": -0.15, "rev-vdW-DF2_prefactor_over_the_top_at_300_°C_per_s": "4.4e+11", "log10_rate_constant_per_s": {"rev-vdW-DF2": [-3.0, -0.5, 1.3], "r²SCAN+rVV10": [-3.3, -0.7, 1.2], "optB88-vdW": [-3.5, -0.9, 1.0], "RPBE": [-4.4, -1.6, 0.3], "range": [1.4, 1.1, 1.0], "range_without_RPBE": [0.5, 0.4, 0.3]}}, "backward": {"rev-vdW-DF2_zero_point_change_to_the_top_eV": -0.04, "rev-vdW-DF2_prefactor_over_the_top_at_300_°C_per_s": "1.6e+12", "log10_rate_constant_per_s": {"rev-vdW-DF2": [9.7, 10.1, 10.4], "r²SCAN+rVV10": [9.7, 10.2, 10.5], "optB88-vdW": [9.6, 10.1, 10.4], "RPBE": [9.5, 10.0, 10.3], "range": [0.2, 0.2, 0.2], "range_without_RPBE": [0.1, 0.1, 0.1]}}}, "in_rev-vdW-DF2": {"apart": {"NH3*": "N to 1 Mo", "Cl*": "Cl to 1 Mo", "HCl*": "Cl to 1 Mo", "NH2*": "N to 1 Mo and 1 Si"}, "along_the_path": {"before": {"eV_against_the_top_on_the_structures_mesh": -1.1, "parting_N1–H2_Å": 1.05, "forming_H2–Cl5_Å": 2.13, "bonded": "N to 1 Si; Cl to 1 Mo"}, "top": {"eV_against_the_top_on_the_structures_mesh": 0.0, "parting_N1–H2_Å": 1.68, "forming_H2–Cl5_Å": 1.39, "bonded": "N to 1 Mo and 1 Si; Cl to 1 Mo"}, "after": {"eV_against_the_top_on_the_structures_mesh": -0.2, "parting_N1–H2_Å": 4.09, "forming_H2–Cl5_Å": 1.31, "bonded": "N to 1 Mo and 1 Si; Cl to 1 Mo"}}, "at_the_top": {"bonds_to_the_slab_Å": {"N1–Si(s)": [1.89], "N1–Mo(s)": [2.57], "Cl5–Mo(s)": [2.65]}, "own_bonds_Å": {"N1–H3": 1.03, "N1–H4": 1.03, "H2–Cl5": 1.39}, "bader_charge_e": -0.71, "bader_charges_e": {"N1": -1.4, "H2": 0.37, "H3": 0.38, "H4": 0.37, "Cl5": -0.43}, "work_function_eV": {"clean": 4.45, "with_it": 4.13}, "d_band_centre_of_the_bonded_atoms_when_clean_eV": -0.11, "largest_move_of_a_slab_atom_Å": 0.14, "wavenumbers_cm-1": "320i 71 110 162 221 400 450 592 702 800 929 1451 1687 3283 3406", "structure_Å": "N1 0.00 0.00 1.79; H2 0.46 1.48 2.44; H3 0.92 -0.28 2.17; H4 -0.78 -0.39 2.34; Cl5 1.13 2.68 2.57; Si(s) -0.35 0.81 0.12; Mo(s) 0.49 -1.71 -0.06; Mo(s) 1.39 2.75 -0.06"}}, "run_times": ["a search for a fragment's poses with the learned potential PET-MAD (88 atoms): 115 s on 16 vCPUs (AMD EPYC).", "a search for a step's saddles with the learned potential PET-MAD (89 atoms): 1,371 s on 16 vCPUs (Intel Xeon).", "rev-vdW-DF2 search for a saddle and its ends in our DFT code, with the learned potential PET-MAD choosing the steps (89 atoms): 478 s on 16 vCPUs (AMD EPYC).", "rev-vdW-DF2 relaxation of a slab in our DFT code (84 atoms): 23 s on 16 vCPUs (AMD EPYC).", "rev-vdW-DF2 single point on a slab in our DFT code, with a search for lower electronic states, 3 runs (84 to 89 atoms): 35 to 324 s each on 16 vCPUs (AMD EPYC, Intel Xeon).", "r²SCAN+rVV10 single point on a slab in our DFT code, with a search for lower electronic states, 2 runs (84 to 89 atoms): 214 to 251 s each on 16 vCPUs (Intel Xeon).", "optB88-vdW single point on a slab in our DFT code, with a search for lower electronic states, 2 runs (84 to 89 atoms): 58 to 63 s each on 16 vCPUs (AMD EPYC, Intel Xeon).", "RPBE single point on a slab in our DFT code, with a search for lower electronic states, 2 runs (84 to 89 atoms): 41 to 101 s each on 16 vCPUs (Intel Xeon).", "searches for saddles and their ends with a learned potential, and not DFT (89 atoms): 35 s on one shared H100.", "rev-vdW-DF2 force constants of an adsorbate by finite differences in our DFT code (89 atoms): 835 s on 16 vCPUs (Intel Xeon)."]}